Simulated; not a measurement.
{"formula": "Ag2Te", "space_group": "P2_1/c", "property": "relaxed structure and ground state", "method": {"name": "PBE+D3", "program": "dft", "in_general": "The crystal is relaxed with density functional theory in a plane-wave PAW code, using PBE+D3, with spin. That is PBE, a GGA functional, with the D3(BJ) correction for dispersion forces. DFT starts from a learned potential's guess (PET-MAD or PET-OMat) where that lies near the starting structure, and from the starting structure too where the guess goes far. A few collinear magnetic orders are tried wherever a moment survives, and the relaxation keeps the starting symmetry unless such an order lowers it. All this is at 0 K, for perfectly ordered crystals, without zero-point energy, spin–orbit coupling or a Hubbard U."}, "values": {"volume_Å3_per_atom": 22.05, "density_g_per_cm3": 8.62, "formation_energy_eV_per_atom": -0.031, "band_gap_eV": 0.0, "magnetic_order": "none"}, "structure": {"cell": {"a": 7.933, "b": 4.399, "c": 9.035, "beta": 122.96}, "sites": [["Ag", "4e", 0.0309, 0.132, 0.1555], ["Ag", "4e", 0.3313, 0.647, 0.3428], ["Te", "4e", 0.2774, 0.1427, 0.5356]], "relaxed_in": "PBE+D3", "starting_structure": "a measured one from the Crystallography Open Database", "before_relaxation": {"space_group": "P2_1/c", "cell": {"a": 8.058, "b": 4.468, "c": 8.977, "beta": 123.03}, "sites": [["Ag", "4e", 0.0188, 0.1507, 0.1478], ["Ag", "4e", 0.3327, 0.6617, 0.337], ["Te", "4e", 0.2718, 0.1584, 0.5293]]}}, "measured": ["Measured at 295 K: a = 8.058 Å, b = 4.468 Å, c = 8.977 Å and β = 123.03° (Acta Crystallographica C, 1993; COD 2001429). The relaxed volume is 2.4% smaller. In the measured cell, the relaxed fractional coordinates put every atom within 0.12 Å of its measured place."], "notes_on_the_results": {"notes": ["Relaxed Ag₂Te: space group P2_1/c, 12 atoms in the primitive cell, 22.05 Å³ per atom, 8.62 g/cm³", "Neighbours: Ag1 has 6 Ag at 2.83 to 3.05 Å and 4 Te (2 at 2.88, 1 at 3.00 and 1 at 3.07 Å). Ag2 has 4 Te at 2.83 to 2.99 Å and 4 Ag at 2.88 to 3.05 Å. Te has 8 Ag at 2.83 to 3.07 Å.", "Formation energy: −0.031 eV per atom, from fcc Ag (space group Fm-3m) and trigonal Te (space group P3_121).", "Magnetism: no moments. No lower state came from starting with parallel spins.", "Band gap (PBE+D3): none, as the valence and conduction bands overlap, by at least 0.12 eV. The density of states at the Fermi level, averaged over about 0.1 eV, is 0.04 per eV per atom."]}, "run_times": {"this_calculation": ["PBE+D3 single point, 4 runs (12 atoms): from 9 s (120 k-points, light settings) to 61 s (120 k-points, spin-polarised, light settings) on 4 vCPUs, summing to 2.0 min.", "PBE+D3 single point (12 atoms, 336 k-points): 10 s on 16 vCPUs (AMD EPYC).", "PBE+D3 relaxation (12 atoms, 140 k-points, 6 steps): 44 s on 16 vCPUs (Intel Xeon).", "PBE+D3 single point with band energies (12 atoms, 168 k-points, bands at 226 k-points): 25 s on 16 vCPUs (AMD EPYC).", "PBE+D3 single point with band energies, 2 runs (12 atoms, 168 k-points): 17 s (bands at 15 k-points) and 38 s (bands at 20 k-points) on 4 vCPUs.", "s-dftd3, D3 dispersion energies at several volumes (12 atoms): 1 s on 4 vCPUs (AMD EPYC).", "Together these used 33 vCPU-minutes."]}}